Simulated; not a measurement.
{"subject": "Diffusion of one Cr adatom on bare TiC(100)", "series": ["Adatoms on bare TiC(100), in which the adatom changes", "Cr adatoms on bare faces of compounds and semiconductors, in which the substrate changes"], "substrate": "The cell has Ti₃₆C₃₆ and one adatom, in 9.17 × 9.17 Å at 90°, and is 22.0 Å high. The slab was cut from the bulk crystal, with 4 atomic layers. The lowest 2 are held at the bulk's places. Its lattice constants are r²SCAN+rVV10's. The clean slab was relaxed in each semilocal method, also from one random shake, which found nothing lower by over 0.02 eV.", "method": {"r²SCAN+rVV10": "Plane-wave PAW in the DFT code, with a cutoff of 510 eV (the middle of a smooth one), 4 × 4 k-points shifted off Γ, Gaussian smearing of 0.15 eV extrapolated to zero, and a dipole correction. Spin is collinear, with a free moment. Each site and saddle is converged to 0.03 eV/Å on DFT's own forces, and each saddle's DFT curvature along its path is negative or nearly zero, unless a doubt says otherwise. Forces had an SCF tolerance of 1e-6 eV an atom, which is looser than the default. Each energy had the default, and the program's search for lower electronic states.", "rev-vdW-DF2": "Converged in the same way in the same cell, with a cutoff of 420 eV. Its points began at r²SCAN+rVV10's, and it had no search of its own for other sites or paths.", "RPBE": "Converged in the same way in the same cell, with a cutoff of 420 eV. Its points began at r²SCAN+rVV10's, and it had no search of its own for other sites or paths.", "search": "The learned potential PET-OMat-S v1.0.0, corrected to this case's 18 r²SCAN+rVV10 points, proposed the structures. From 6 unlike places it found 2 sites and traced 2 paths between sites. Exchange with the surface's atoms isn't covered. Every energy here is DFT's, but which sites a saddle joins, and the stability of each point in other directions, rest on that corrected potential.", "left_out": "The energies have no zero-point or thermal part, and no spin–orbit coupling. The cell is neutral, and the surface has no defects but those named."}, "known_errors": ["Against 87 measured barriers on flat faces, mostly of metals, r²SCAN+rVV10's median error is 26% (0.08 eV), more often too high than too low, which misses our mark of 20%. Between cases that share an adatom or a substrate and differ by over 0.1 eV, it has the right order in 169 of 186 pairs, with a mean error of 47% of the mean difference. The measurements have errors too, and those of different laboratories sometimes differ severalfold. Only 9 of them aren't on metals (Ge(001), Si(001), TiO2(110), graphene), and there the median error is 31% (0.09 eV), or 26% in PBEsol.", "Against 26 measured adsorption energies of metal atoms, nearly all on metals, r²SCAN+rVV10's median error is 26% (0.53 eV; always guessing the measured median gives 15%), and it binds too strongly in 21. That misses our mark of 10%.", "A harder search from other starts, begun on another potential, was made for 19 random cases of this sort (4 slower ones, on the less symmetric faces above all, had not ended, and may do worse). It changed 1 of 18 barriers by over 0.03 eV (+0.12 eV), and 3 more had a value in only one of the searches. Rearranged structures are only met by chance, and it met one over 0.1 eV below the usual search's lowest in 4 of those cases. In one its lowest site was 0.1 eV (3%) lower.", "Thicker or wider slabs of this sort weren't tried with an adatom."], "meanings": "An adsorption energy is from the clean slab and the free atom, and is negative where the atom binds. A barrier for hopping is the highest saddle on the lowest route that was found from the adatom's lowest site to a copy of it, less that site's energy. A structure counts as rearranged, and not as a site, if an atom of the slab has left its place, or if the adatom lies over 2 Å below where it would touch the slab from above (by covalent radii).", "energies_eV": {"barrier for hopping, in the easiest direction": {"r²SCAN+rVV10": 0.188, "rev-vdW-DF2": 0.144, "RPBE": 0.157}, "adsorption energy": {"r²SCAN+rVV10": -2.01, "rev-vdW-DF2": -2.145, "RPBE": -1.599}}, "agreement_between_methods": ["The barrier for hopping spans 0.044 eV among these 3 methods, or 27% of their mean size.", "The adsorption energy spans 0.546 eV among these 3 methods, or 28% of their mean size.", "They agree on the sign of each energy that more than one of them gives."], "rates_per_second": {"about": "At 25, 100, 250 and 400 °C, for crossing one copy of that saddle from the site that its barrier counts from, by transition-state theory with no tunnelling or recrossing. Every method takes r²SCAN+rVV10's prefactors, which treat the adatom alone, on a held slab, as a quantum harmonic oscillator. The prefactors haven't been checked against measurements, and an error of 0.1 eV in a barrier changes a rate 49-fold at 25 °C and 5.6-fold at 400 °C.", "hopping, in the easiest direction": {"prefactor": "6.7e11, 6.7e11, 6.7e11, 6.7e11 (from vibrations of 1.5, 1.5 and 6.9 THz at the site, and 3.8 and 5.9 THz across the saddle)", "note": "The barrier is under 3 kT from 400 °C in rev-vdW-DF2 and RPBE. The motion is then no longer by separate hops, and the rate is only a scale.", "r²SCAN+rVV10": "4.4e8, 1.9e9, 1.0e10, 2.6e10", "rev-vdW-DF2": "2.5e9, 7.6e9, 2.7e10, 5.6e10", "RPBE": "1.5e9, 5.1e9, 2.0e10, 4.4e10", "fastest_over_slowest": "5.5, 3.9, 2.7, 2.1"}}, "routes_in_r²SCAN+rVV10": {"barrier for hopping, in the easiest direction": "Routes of this height span the whole plane. On the corrected potential one of them has 2 moves, of 1.6 and 1.5 Å, and advances by (0.0, 3.0) Å."}, "sites_and_saddles_in_r²SCAN+rVV10": {"lowest site": {"nearest_neighbours_A": "1 C at 2.00, 2 Ti at 3.08, 2 Ti at 3.09", "height_over_the_clean_slab's_outermost_atom_A": 2.05, "most_displaced_atom_of_the_slab": "C, by 0.05 Å", "adatom's_Bader_charge_e": 0.54, "adatom's_Hirshfeld_moment_muB": 4.54, "cell's_moment_muB": 4.83, "change_in_the_work_function_eV": -1.13, "atoms_around_the_adatom_A": "Cr 0.00 0.00 0.00; C 0.01 0.00 -2.00; Ti -1.54 -1.55 -2.17; Ti -1.54 1.56 -2.17; Ti 1.56 -1.55 -2.16; Ti 1.56 1.55 -2.16; C -3.05 0.00 -2.04; C 0.01 -3.06 -2.04; C 0.01 3.06 -2.04; C 3.07 0.00 -2.04"}, "saddle of the hop": {"energy_over_the_lowest_site_eV": 0.188, "nearest_neighbours_A": "1 C at 2.14, 1 C at 2.42, 1 Ti at 2.59, 1 Ti at 2.60", "height_over_the_clean_slab's_outermost_atom_A": 1.85, "most_displaced_atom_of_the_slab": "C, by 0.16 Å", "adatom's_Bader_charge_e": 0.67, "adatom's_Hirshfeld_moment_muB": 4.3, "cell's_moment_muB": 4.58, "change_in_the_work_function_eV": -1.08, "adatom's_rough_share_of_the_motion_along_the_path": 0.92, "atoms_around_the_adatom_A": "Cr 0.00 0.00 0.00; C 1.27 0.00 -1.72; C -1.73 0.00 -1.70; Ti -0.25 -1.60 -2.02; Ti -0.25 1.61 -2.02; Ti 2.82 -1.54 -1.94; Ti 2.82 1.54 -1.94; C 1.28 -3.07 -1.86; C 1.28 3.07 -1.86; C -1.77 -3.07 -1.87; C -1.77 3.07 -1.87; Ti -3.30 -1.53 -1.94; Ti -3.30 1.54 -1.94"}, "other site 1": {"energy_over_the_lowest_site_eV": 0.183, "nearest_neighbours_A": "2 C at 2.22, 2 Ti at 2.57", "height_over_the_clean_slab's_outermost_atom_A": 1.82, "most_displaced_atom_of_the_slab": "C, by 0.18 Å", "adatom's_Bader_charge_e": 0.71, "adatom's_Hirshfeld_moment_muB": 4.22, "cell's_moment_muB": 4.47, "change_in_the_work_function_eV": -1.08, "atoms_around_the_adatom_A": "Cr 0.00 0.00 0.00; C -1.48 0.00 -1.65; C 1.50 0.00 -1.65; Ti 0.01 1.61 -2.00; Ti 0.01 -1.62 -1.99; C -1.52 3.07 -1.83; C 1.53 3.07 -1.83; C -1.52 -3.08 -1.83; C 1.53 -3.08 -1.83; Ti -3.05 1.53 -1.90; Ti -3.05 -1.54 -1.90; Ti 3.06 1.53 -1.90; Ti 3.06 -1.54 -1.90"}}, "clean_surface": {"work_function_eV": {"r²SCAN+rVV10": 4.51, "rev-vdW-DF2": 4.66, "RPBE": 4.27}, "top_layer's_d_band_centre_from_the_Fermi_level_eV": {"r²SCAN+rVV10": {"Ti": 1.91}}}, "free_atom": {"moment_muB": {"r²SCAN+rVV10": 6.0, "rev-vdW-DF2": 6.0, "RPBE": 6.0}}, "run_times": ["r²SCAN+rVV10 relaxation of a clean slab (72 atoms): 227 s on 16 vCPUs (AMD EPYC).", "search for sites and paths on the learned potential PET-OMat-S v1.0.0 (73 atoms): 51 s on 8 vCPUs (AMD EPYC).", "r²SCAN+rVV10 single points that steer the search in the DFT code, 3 runs (73 atoms): 11 to 17 s each on one H100.", "search for sites and paths on the learned potential PET-OMat-S v1.0.0, corrected to the DFT points so far, 3 runs (73 atoms): 101 to 186 s each on 8 vCPUs (AMD EPYC).", "r²SCAN+rVV10 points that settle a minimum, and its search for lower states, in the DFT code, 2 runs (73 atoms): 43 to 52 s each on one H100.", "r²SCAN+rVV10 points that settle a saddle, and its search for lower states, in the DFT code (73 atoms): 136 s on one H100.", "r²SCAN+rVV10 single point of a clean slab, with the search for lower states, in the DFT code (72 atoms): 407 s on 16 vCPUs (Intel Xeon).", "r²SCAN+rVV10 states of a free atom in the DFT code (1 atoms): 31 s on 8 vCPUs (AMD EPYC).", "r²SCAN+rVV10 single points for the adatom's vibrations in the DFT code, 2 runs (73 atoms): 35 to 50 s each on one H100.", "rev-vdW-DF2 relaxation of a clean slab, 2 runs (72 atoms): 14 to 147 s each on 16 vCPUs (AMD EPYC).", "rev-vdW-DF2 single point of a clean slab, with the search for lower states, in the DFT code (72 atoms): 226 s on 16 vCPUs (Intel Xeon).", "rev-vdW-DF2 states of a free atom in the DFT code (1 atoms): 19 s on 8 vCPUs (AMD EPYC).", "rev-vdW-DF2 points that settle a minimum, and its search for lower states, in the DFT code, 2 runs (73 atoms): 27 to 31 s each on one H100.", "rev-vdW-DF2 points that settle a saddle, and its search for lower states, in the DFT code (73 atoms): 42 s on one H100.", "RPBE relaxation of a clean slab, 2 runs (72 atoms): 15 to 129 s each on 16 vCPUs (AMD EPYC).", "RPBE single point of a clean slab, with the search for lower states, in the DFT code (72 atoms): 181 s on 16 vCPUs (Intel Xeon).", "RPBE states of a free atom in the DFT code (1 atoms): 10 s on 8 vCPUs (AMD EPYC).", "RPBE points that settle a minimum, and its search for lower states, in the DFT code, 2 runs (73 atoms): 25 to 36 s each on one H100.", "RPBE points that settle a saddle, and its search for lower states, in the DFT code (73 atoms): 39 s on one H100."]}